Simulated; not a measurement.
{"material": "amorphous SiO₂/largely crystalline HfO₂ with an oxide layer of 50% Ba and 50% W", "family": "dipole layers between amorphous silica and largely crystalline hafnia", "design": {"dopant": "Ba", "codopant": "W", "share": 50}, "added_cations_1e14_per_cm2": {"Ba": 3.63, "W": 3.63}, "method": "Learned potentials made this structure. NEP89 quenched the two films, and PET-MAD relaxed them, and then, with every mass set to 25 u, melted the middle of the stack at 5000 K, held it at 3200 K for 4.5 ps, cooled it to 1400 K in 9 ps and then to 100 K, and relaxed it. r²SCAN at 500 eV (PAW, Γ point, dipole correction) then relaxed it for up to 12 steps, towards 0.12 eV/Å. Atoms tagged 0 stayed where the potentials put them, and those tagged 2 moved as one body. The undoped stacks' and crystalline oxides' values were calculated beforehand in the DFT code, with the same PAW files. A threshold shift is the vacuum step of a blank, which is the same stack with a layer of HfO₂, less this stack's.", "check_against_measurements": "This method missed its check: for six elements, differences between mean shifts were 0.32 V off, where 0.25 was allowed and predicting no change gives 0.44. That supports a large change's direction, and not its size. The other quantities are unchecked. No measured shift was compared for Ba. No measured shift was compared for W.", "limits": "There is no silicon channel, gate metal or fixed charge, and the layer was put at the interface by hand. The potentials have no explicit long-range electrostatics. PET-MAD's energies favour large dipoles more than r²SCAN's do, so it probably exaggerates differences between layers. The slab's free faces can set its gap. The melt's height is fixed by an assumed volume for each oxide, which the added thickness mostly repeats.", "note": "This is one small glass. Its step scatters from glass to glass by 0.6 to 1.2 V, depending on the layer, so only the mean of many is a prediction. A state's shares are as the DFT code divides it among the atoms, and another division would give other shares.", "zero_of_the_shifts": "The blank only adds HfO₂ to HfO₂, which should shift nothing, yet its vacuum step lies 0.26 ± 0.05 V from that of the stack with no layer, for an unknown cause. So the zero of these shifts is unsure by about that much, and those from the blank were mostly more negative than the measured ones.", "threshold_shift_of_all_cells_V": {"mean": -0.804, "standard_error": 0.086, "cells": 128, "mean_from_the_stack_with_no_layer": -0.54}, "r2SCAN": {"vacuum_step_hafnia_less_silica_eV": -2.539, "slab_gap_eV": 1.985, "highest_filled_state_shares": {"O": 0.93, "Si": 0.04, "Hf": 0.0, "Ba": 0.02, "W": 0.0}, "lowest_empty_state_shares": {"O": 0.44, "Si": 0.0, "Hf": 0.05, "Ba": 0.01, "W": 0.5}, "threshold_shift_V": 0.837, "largest_force_left_eV_per_angstrom": 0.332, "dopants": {"Ba": {"effective_coordination_number": 4.78, "oxygen_bond_angstrom": 2.656, "share_of_its_oxygens_on_Si": 0.21, "share_of_its_oxygens_on_Hf": 0.42}, "W": {"effective_coordination_number": 3.94, "oxygen_bond_angstrom": 1.782, "share_of_its_oxygens_on_Si": 0.06, "share_of_its_oxygens_on_Hf": 0.44}}, "Si_O_Si_bridges": 46, "oxygens_on_one_Si": 4, "O_O_bonds": 0}, "structure_from_the_learned_potentials": {"cell_angstrom": [10.5, 10.5, 30.0], "elements": "O O O O O Si Si Si Si O Si Si O O O O O O O O Si Si O O Si Si O O O O Si O O Si Si O O Si O O Si Si Si Si O Si O O O O O O Si Si O O O Si O O O O O Si O O O O O Si O O Hf O Hf Hf Hf Hf O O O O O O O O O O O Hf O O O O O O O O O O O O O O Hf Hf Hf O O O O O Hf Hf Hf O O O O O Hf Hf Hf Hf Hf Hf O Hf O Hf Hf O O O O O Hf Hf O O Hf O O O O O Ba W Ba O O O W O O O O O O O W Ba W O O Ba O O", "tags": "011010011110010011100101011000111100001111111011100001110000000000111001221111211121211221222121121212211212212121211212122122221122111121222112111111111111111111111111", "positions_angstrom": [[1.5, 6.109, 8.495], [7.667, 0.788, 11.624], [1.682, 9.248, 12.08], [9.453, 1.032, 5.168], [10.448, 7.251, 12.076], [4.208, 8.184, 6.174], [9.647, 2.476, 5.963], [9.417, 6.17, 11.454], [0.426, 8.703, 11.371], [3.799, 9.121, 10.408], [7.541, 3.874, 9.387], [3.072, 6.487, 8.362], [7.533, 4.379, 7.865], [9.945, 1.974, 11.786], [8.498, 3.562, 5.55], [2.8, 2.696, 7.488], [2.388, 1.579, 9.833], [1.189, 3.637, 10.725], [5.695, 7.414, 11.053], [9.347, 2.106, 7.526], [7.524, 4.675, 6.278], [10.138, 3.436, 11.109], [7.769, 8.031, 7.607], [3.781, 3.593, 11.187], [6.704, 9.218, 7.637], [0.195, 7.006, 8.867], [9.839, 4.724, 12.082], [3.265, 4.152, 5.403], [8.193, 6.123, 5.894], [9.105, 8.671, 5.367], [2.423, 2.607, 11.117], [6.124, 2.748, 12.206], [9.338, 0.621, 9.621], [6.454, 1.666, 11.07], [9.963, 10.041, 5.68], [0.976, 9.902, 5.16], [5.645, 8.907, 6.452], [2.952, 1.328, 8.352], [5.254, 0.615, 10.983], [9.688, 5.009, 19.19], [6.47, 6.07, 11.397], [4.055, 7.623, 11.04], [9.202, 0.642, 11.219], [4.896, 3.779, 12.342], [9.616, 6.215, 9.827], [2.338, 2.895, 5.931], [9.674, 9.702, 11.704], [3.56, 6.59, 9.88], [6.763, 5.047, 10.178], [3.351, 7.867, 7.527], [0.69, 3.065, 5.799], [9.98, 10.101, 7.302], [4.397, 5.188, 6.041], [4.836, 10.151, 9.752], [5.977, 9.233, 9.071], [4.29, 3.485, 13.834], [5.934, 4.643, 5.838], [2.359, 10.478, 5.776], [3.961, 5.355, 7.61], [3.424, 9.337, 5.354], [2.252, 0.192, 7.408], [2.692, 1.472, 5.181], [4.458, 0.77, 8.616], [8.807, 7.499, 6.5], [10.143, 7.243, 7.363], [4.354, 6.725, 5.427], [0.536, 8.331, 9.755], [9.045, 3.594, 9.924], [6.758, 2.464, 9.673], [9.003, 0.622, 8.084], [7.481, 0.161, 7.654], [3.461, 7.273, 12.457], [3.993, 5.043, 24.411], [5.143, 3.292, 24.836], [8.066, 8.586, 20.691], [5.774, 3.392, 19.392], [0.276, 6.775, 19.534], [0.209, 10.125, 19.438], [10.392, 3.302, 24.84], [4.312, 5.046, 18.994], [4.657, 2.746, 17.708], [9.895, 1.508, 19.254], [2.7, 3.3, 24.786], [9.333, 3.259, 20.993], [5.463, 5.044, 23.022], [0.298, 10.0, 17.333], [6.946, 5.068, 19.12], [5.462, 8.545, 23.019], [10.389, 10.301, 24.834], [2.843, 3.794, 17.8], [7.947, 10.3, 24.785], [7.989, 8.549, 22.828], [5.464, 1.547, 23.017], [1.755, 4.998, 19.205], [2.698, 10.297, 24.782], [4.006, 10.343, 20.198], [1.583, 10.413, 21.089], [2.742, 1.552, 22.827], [9.524, 8.474, 19.113], [2.74, 8.551, 22.822], [2.202, 2.158, 19.018], [5.14, 10.296, 24.832], [5.137, 6.794, 24.834], [0.76, 3.419, 17.437], [5.692, 6.726, 19.47], [1.328, 10.302, 23.309], [3.005, 1.519, 20.741], [7.991, 5.048, 22.83], [10.388, 6.798, 24.836], [6.054, 4.001, 15.825], [7.946, 6.802, 24.785], [4.202, 3.177, 20.695], [6.581, 3.296, 23.31], [8.198, 1.466, 20.708], [1.331, 3.302, 23.311], [9.34, 10.217, 20.907], [6.82, 6.723, 21.168], [7.992, 1.551, 22.829], [9.332, 6.809, 20.964], [7.95, 3.299, 24.786], [3.041, 5.097, 20.766], [3.99, 8.545, 24.408], [9.241, 8.549, 24.413], [8.291, 5.025, 20.757], [6.577, 6.796, 23.31], [9.244, 5.048, 24.414], [2.696, 6.801, 24.778], [3.996, 1.546, 24.41], [1.616, 6.685, 21.158], [0.309, 3.291, 19.574], [6.579, 10.297, 23.31], [0.212, 8.551, 23.023], [8.679, 2.813, 16.411], [2.917, 3.069, 15.932], [6.732, 8.375, 19.154], [1.564, 8.507, 19.35], [9.244, 1.551, 24.414], [3.016, 8.635, 20.664], [0.214, 1.554, 23.023], [2.742, 5.046, 22.825], [1.326, 6.8, 23.306], [5.209, 1.197, 15.423], [10.344, 4.433, 14.932], [0.212, 5.05, 23.021], [3.991, 7.945, 18.559], [2.295, 1.922, 12.511], [5.664, 10.421, 17.907], [4.733, 2.878, 15.536], [8.111, 5.498, 16.288], [0.381, 1.502, 15.049], [7.928, 6.481, 11.986], [6.927, 1.766, 19.136], [4.023, 7.118, 16.931], [8.667, 8.192, 16.147], [0.778, 8.315, 15.05], [1.608, 3.323, 21.207], [2.991, 5.68, 16.584], [3.813, 8.359, 15.741], [5.563, 5.241, 12.468], [6.903, 10.31, 21.201], [10.344, 2.934, 15.886], [2.448, 10.493, 13.946], [10.364, 8.414, 16.543], [4.164, 6.886, 20.856], [6.836, 3.377, 21.177], [1.8, 6.071, 13.673], [0.34, 6.883, 17.4], [5.734, 6.667, 17.045]]}, "structure_after_r2SCAN": {"cell_angstrom": [10.5, 10.5, 30.0], "elements": "O O O O O Si Si Si Si O Si Si O O O O O O O O Si Si O O Si Si O O O O Si O O Si Si O O Si O O Si Si Si Si O Si O O O O O O Si Si O O O Si O O O O O Si O O O O O Si O O Hf O Hf Hf Hf Hf O O O O O O O O O O O Hf O O O O O O O O O O O O O O Hf Hf Hf O O O O O Hf Hf Hf O O O O O Hf Hf Hf Hf Hf Hf O Hf O Hf Hf O O O O O Hf Hf O O Hf O O O O O Ba W Ba O O O W O O O O O O O W Ba W O O Ba O O", "tags": "011010011110010011100101011000111100001111111011100001110000000000111001221111211121211221222121121212211212212121211212122122221122111121222112111111111111111111111111", "positions_angstrom": [[1.5, 6.109, 8.495], [7.813, 0.932, 11.789], [1.732, 9.109, 12.378], [9.453, 1.032, 5.168], [10.46, 7.322, 12.11], [4.208, 8.184, 6.174], [9.647, 2.476, 5.963], [9.458, 6.231, 11.467], [0.535, 8.738, 11.43], [3.837, 9.137, 10.462], [7.644, 3.901, 9.386], [3.072, 6.487, 8.362], [7.533, 4.379, 7.865], [10.121, 2.056, 11.675], [8.498, 3.562, 5.55], [2.8, 2.696, 7.488], [2.411, 1.626, 9.838], [1.29, 3.783, 10.615], [5.766, 7.416, 11.005], [9.347, 2.106, 7.526], [7.524, 4.675, 6.278], [10.25, 3.533, 11.006], [7.769, 8.031, 7.607], [3.899, 3.683, 11.079], [6.704, 9.218, 7.637], [0.234, 7.061, 8.871], [9.851, 4.754, 12.017], [3.265, 4.152, 5.403], [8.193, 6.123, 5.894], [9.105, 8.671, 5.367], [2.506, 2.759, 11.025], [6.036, 2.69, 12.325], [9.27, 0.595, 9.632], [6.537, 1.689, 11.164], [9.963, 10.041, 5.68], [0.976, 9.902, 5.16], [5.645, 8.907, 6.452], [2.952, 1.328, 8.352], [5.424, 0.57, 10.958], [9.37, 5.792, 19.43], [6.572, 6.109, 11.402], [4.124, 7.611, 11.03], [9.296, 0.735, 11.219], [4.917, 3.845, 12.319], [9.637, 6.321, 9.847], [2.338, 2.895, 5.931], [9.887, 9.855, 11.744], [3.589, 6.613, 9.866], [6.945, 5.098, 10.207], [3.351, 7.867, 7.527], [0.69, 3.065, 5.799], [9.98, 10.101, 7.302], [4.397, 5.188, 6.041], [4.868, 10.154, 9.753], [5.966, 9.206, 9.058], [4.2, 3.706, 13.819], [5.934, 4.643, 5.838], [2.359, 10.478, 5.776], [3.961, 5.355, 7.61], [3.424, 9.337, 5.354], [2.252, 0.192, 7.408], [2.692, 1.472, 5.181], [4.458, 0.77, 8.616], [8.807, 7.499, 6.5], [10.143, 7.243, 7.363], [4.354, 6.725, 5.427], [0.661, 8.36, 9.814], [9.186, 3.644, 9.798], [6.869, 2.519, 9.796], [9.003, 0.622, 8.084], [7.481, 0.161, 7.654], [3.608, 7.165, 12.45], [3.669, 5.84, 24.65], [4.819, 4.089, 25.075], [7.739, 9.372, 20.924], [5.44, 4.176, 19.644], [-0.056, 7.557, 19.765], [-0.122, 10.92, 19.667], [10.069, 4.098, 25.079], [3.998, 5.829, 19.256], [4.296, 3.462, 18.052], [9.561, 2.298, 19.494], [2.377, 4.096, 25.026], [9.022, 4.053, 21.232], [5.139, 5.84, 23.261], [-0.106, 10.792, 17.569], [6.621, 5.845, 19.359], [5.138, 9.342, 23.259], [10.065, 11.097, 25.074], [2.57, 4.551, 18.017], [7.624, 11.096, 25.025], [7.666, 9.345, 23.067], [5.14, 2.343, 23.256], [1.445, 5.757, 19.435], [2.374, 11.093, 25.022], [3.667, 11.14, 20.456], [1.249, 11.206, 21.334], [2.418, 2.348, 23.067], [9.192, 9.259, 19.356], [2.416, 9.347, 23.062], [1.844, 2.931, 19.269], [4.816, 11.092, 25.072], [4.814, 7.59, 25.074], [0.501, 4.18, 17.614], [5.374, 7.509, 19.696], [1.004, 11.098, 23.549], [2.669, 2.326, 20.98], [7.667, 5.844, 23.07], [10.065, 7.594, 25.075], [5.701, 4.59, 16.001], [7.622, 7.598, 25.025], [3.867, 3.971, 20.963], [6.258, 4.092, 23.549], [7.893, 2.267, 20.947], [1.008, 4.098, 23.551], [9.018, 11.001, 21.143], [6.482, 7.508, 21.404], [7.669, 2.348, 23.068], [9.005, 7.594, 21.204], [7.626, 4.096, 25.026], [2.712, 5.892, 20.999], [3.667, 9.341, 24.648], [8.917, 9.345, 24.653], [7.966, 5.807, 20.986], [6.254, 7.592, 23.55], [8.92, 5.844, 24.654], [2.373, 7.597, 25.018], [3.672, 2.342, 24.65], [1.287, 7.477, 21.393], [-0.01, 4.079, 19.783], [6.255, 11.093, 23.549], [-0.112, 9.347, 23.263], [8.496, 3.651, 16.422], [2.693, 3.969, 16.06], [6.417, 9.143, 19.384], [1.237, 9.298, 19.578], [8.921, 2.347, 24.654], [2.674, 9.436, 20.903], [-0.11, 2.351, 23.263], [2.418, 5.842, 23.065], [1.002, 7.596, 23.546], [4.727, 1.769, 15.844], [10.226, 5.322, 15.072], [-0.112, 5.846, 23.261], [3.672, 8.772, 18.706], [2.395, 2.128, 12.452], [5.332, 11.235, 18.228], [4.4, 3.485, 15.607], [7.729, 6.221, 16.387], [0.262, 2.394, 15.114], [7.989, 6.579, 12.04], [6.649, 2.589, 19.379], [3.716, 7.866, 17.126], [8.261, 8.95, 16.404], [0.348, 9.088, 15.292], [1.269, 4.112, 21.449], [2.65, 6.447, 16.902], [3.476, 8.942, 15.781], [5.71, 5.236, 12.468], [6.577, 11.101, 21.432], [10.183, 3.8, 15.977], [1.968, 10.978, 14.054], [9.956, 9.188, 16.796], [3.827, 7.707, 21.054], [6.509, 4.169, 21.429], [1.814, 6.922, 13.934], [-0.024, 7.664, 17.646], [5.417, 7.365, 17.258]]}, "run_times": ["melt and quench of 2 cells with the learned potential PET-MAD, 64 runs (168 atoms): 2,217 to 6,016 s each on 4 vCPUs (AMD EPYC, Intel Xeon).", "r²SCAN relaxation, 128 runs (168 atoms): 144 to 1,282 s each on 16 vCPUs (AMD EPYC, Intel Xeon).", "HSE06 single point, 4 runs (168 atoms): 447 to 1,241 s each on 16 vCPUs (AMD EPYC, Intel Xeon)."]}